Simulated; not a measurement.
{"title": "SiH₂Cl₂(g) → SiHCl₂* + H*, at the two atoms of one dimer (bare Si and bare Si) on Si₀.₅Ge₀.₅(001)-2×1", "sort": "dissociative adsorption", "process": "epitaxy on Si₀.₅Ge₀.₅ from the vapour, or its doping, pretreatment or contamination", "equation": "SiH₂Cl₂(g) → SiHCl₂* + H*", "surface": "Si₀.₅Ge₀.₅(001)-2×1: rows of dimers, eight to a cell. It is clean. The site is the two atoms of one dimer (Si and Si), which are bare. In the equation, * marks a group on the surface.", "molecules": ["dichlorosilane"], "series": [{"series": "dissociative adsorption, as the crystal changes (reaction: SiH₂Cl₂(g) → SiHCl₂* + H*; face: (001)-2×1; cover of the other sites: none; site: the two atoms of one dimer)", "what_changes": "the crystal", "here": "Si₀.₅Ge₀.₅, at the two atoms of one dimer (bare Si and bare Si)"}, {"series": "dissociative adsorption, as the strain changes (reaction: SiH₂Cl₂(g) → SiHCl₂* + H*; crystal: Si₀.₅Ge₀.₅; face: (001)-2×1; cover of the other sites: none; at the two atoms of one dimer (bare Si and bare Si))", "what_changes": "the strain", "here": "none"}, {"series": "dissociative adsorption, as the reaction changes (crystal: Si₀.₅Ge₀.₅; face: (001)-2×1; cover of the other sites: none; at the two atoms of one dimer (bare Si and bare Si))", "what_changes": "the reaction", "here": "SiH₂Cl₂(g) → SiHCl₂* + H*"}], "method": {"slab": "The slab has 7 atomic layers, and was built at the weighted mean of the r²SCAN+rVV10 lattice constants of Si and Ge. Its atoms are in one fixed random arrangement, apart from the site's, and other arrangements would give other values. Its lowest two layers are held, as is the underside's ending of H. The top's reconstruction and cover were chosen, and weren't tested against others. For this record DFT relaxed all but the 64 held atoms of the slab's 144 (Ge₅₅Si₅₇H₃₂), in a periodic cell of 15.69 by 15.69 Å at 90° (2.46 nm²) that is 27.5 Å high.", "dft": "Plane-wave PAW DFT in our DFT code, with a cutoff of 510 eV (around which the plane waves fade out), the single k-point (0.25, 0.25), Gaussian smearing of 0.02 eV and a dipole correction. Each gas is one molecule in a box, at the same cutoff. Structures were converged on r²SCAN+rVV10's own forces, to 0.03 eV/Å unless a doubt says otherwise, by our optimiser, in which a learned potential only chooses the next point. Each energy is then a single point with a search for lower electronic states, magnetic ones included. The values in HSE06-D3(BJ), rev-vdW-DF2 and RPBE are such single points on r²SCAN+rVV10's structures, and not those methods' own minima or saddles. RPBE has no dispersion term, so can put a state that dispersion binds, as it does a large adsorbed molecule, far too high.", "search": "Paths were searched with the potential PET-MAD (PET-MAD-S 1.6, learned from r²SCAN without spin), with D3(BJ) added. From 2 choices of reacting atoms it relaxed 205 poses with the bonds half made, tried to climb from 24 of them to saddles, and drove the bonds from 20 other starts, and found 14 paths, repeats included. Some of those tries were on this slab with its other bare atoms of group IV capped by H, since the potential can let them catch the fragments. A saddle from there was only a first guess on the bare slab. 3 of the lowest paths were then tried in DFT. The record gives one that runs downhill from the gas if there is one, and otherwise the lowest, preferring those without side reactions. Each saddle has a negative curvature in DFT, and was followed down on both sides. A lower path, or another reaction altogether, may exist. Any barrier between the gas and the path's start wasn't searched for in DFT.", "zero_point_terms": "They are harmonic, from the vibrations of 11 atoms at and around the reacting bonds, with all the others held. Each is for r²SCAN+rVV10's own states, and needn't suit a method whose value is between others.", "warnings": "The optimiser's points go through the program's interface for dynamics, which can warn of a trajectory's energy whenever the search jumps to an unrelated structure. A real change of electronic state at a given structure shows against its single point, and is then listed as a doubt."}, "known_errors": ["This sort of step missed our check against measurements. Against 3 measured activation energies of hydrides' and HCl's sticking on Si(001) and Ge(001), with zero-point terms added and the lowest of our mechanisms for each, r²SCAN+rVV10 was off by 0.33 eV on average (98% of their mean size), and too low in each. On the same structures the error was 0.26 eV (77%) in HSE06-D3(BJ), 0.21 eV (62%) in rev-vdW-DF2, 0.19 eV (57%) in RPBE. An apparent activation energy of sticking is only a rough measure of the saddle's energy from the gas.", "In 94 random steps of this kind, a second search with two to four times the tries found a path more than 0.1 eV lower, or one with no barrier, in 6, where barriers averaged 1.0 eV. Six slower ones hadn't ended, and neither search can find a mechanism that wasn't among its routes.", "On our structures, mostly of non-metals, VASP's single points repeated 133 of r²SCAN+rVV10's barriers to 0.008 eV on average (1% of their mean size), and 159 reaction energies to 0.012 eV (1%). A finer k-mesh moved such values by under 0.01 eV on average (under 1%), and by 0.17 eV at most.", "Energies are electronic ones, extrapolated to no smearing, with no zero-point, thermal or entropy terms and no spin–orbit coupling. They hold for this slab and coverage, and the slab's size wasn't varied for this case."], "doubts": ["Some of these results are doubtful; see the notes after them."], "reacting_bonds": {"site_and_mechanism": "SiHCl₂ goes to a surface Si atom and H to the other", "bonds_to_form": ["Si145–Si11", "H148–Si12"], "bonds_to_break": ["Si145–H148"]}, "outcome": "One saddle was found on the path.", "values": [{"quantity": "barrier", "definition": "The energy of the saddle less that of the adsorbed complex. The path itself starts 0.04 eV above the latter, and no barrier between those two was calculated.", "eV": {"r²SCAN+rVV10": 0.18, "HSE06-D3(BJ)": 0.17, "rev-vdW-DF2": 0.25, "RPBE": 0.28}, "agreement": "The slab's 3 methods with dispersion span 0.08 eV, or 44% of r²SCAN+rVV10's value.", "zero_point_term_to_add_eV": {"r²SCAN+rVV10": -0.02}}, {"quantity": "saddle's energy from the gas", "definition": "The energy of the saddle less that of the reactants apart. It's negative where the saddle lies below the gas's level.", "eV": {"r²SCAN+rVV10": -0.22, "HSE06-D3(BJ)": -0.36, "rev-vdW-DF2": -0.12, "RPBE": 0.4}, "agreement": "The slab's 3 methods with dispersion agree on the sign, and span 0.24 eV, or 109% of r²SCAN+rVV10's value. RPBE, without dispersion, has the opposite sign to r²SCAN+rVV10.", "zero_point_term_to_add_eV": {"r²SCAN+rVV10": -0.01}}, {"quantity": "reverse barrier", "definition": "The energy of the saddle less that of the path's end.", "eV": {"r²SCAN+rVV10": 2.12, "HSE06-D3(BJ)": 2.09, "rev-vdW-DF2": 1.97, "RPBE": 1.97}, "agreement": "The slab's 3 methods with dispersion span 0.15 eV, or 7% of r²SCAN+rVV10's value.", "zero_point_term_to_add_eV": {"r²SCAN+rVV10": -0.03}}, {"quantity": "largest rise", "definition": "Each method's own largest rise from one state to a later one, between the reactants and the products, among the states that it calculated. In r²SCAN+rVV10 it's from the adsorbed complex to the saddle.", "eV": {"r²SCAN+rVV10": 0.18, "HSE06-D3(BJ)": 0.17, "rev-vdW-DF2": 0.25, "RPBE": 0.4}, "agreement": "The slab's 3 methods with dispersion span 0.08 eV, or 44% of r²SCAN+rVV10's value.", "zero_point_term_to_add_eV": {"r²SCAN+rVV10": -0.02}}, {"quantity": "adsorption energy", "definition": "The energy of the adsorbed complex less that of the reactants apart. It's negative where the gas binds, before it reacts. Only places near the reacting sites were searched.", "eV": {"r²SCAN+rVV10": -0.4, "HSE06-D3(BJ)": -0.53, "rev-vdW-DF2": -0.37, "RPBE": 0.12}, "agreement": "The slab's 3 methods with dispersion agree on the sign, and span 0.16 eV, or 40% of r²SCAN+rVV10's value. RPBE, without dispersion, has the opposite sign to r²SCAN+rVV10.", "zero_point_term_to_add_eV": {"r²SCAN+rVV10": 0.01}}, {"quantity": "reaction energy", "definition": "The energy of the path's end less that of the reactants apart. It's negative where the step releases energy. The product is the minimum in which this path ends, and may not be the lowest.", "eV": {"r²SCAN+rVV10": -2.34, "HSE06-D3(BJ)": -2.45, "rev-vdW-DF2": -2.08, "RPBE": -1.56}, "agreement": "The slab's 3 methods with dispersion agree on the sign, and span 0.37 eV, or 16% of r²SCAN+rVV10's value. RPBE, without dispersion, has the same sign as r²SCAN+rVV10.", "zero_point_term_to_add_eV": {"r²SCAN+rVV10": 0.02}}, {"quantity": "reaction energy to the lowest product found", "definition": "The same equation's energy, to the lowest product of a separate search over sites and conformers, which a learned potential proposed and DFT relaxed. No path to that product was calculated. This case's series take this value. Its route or site, before it relaxed: SiHCl₂ goes to a surface Si atom and H to the other. In it Si11 is bonded to Si145, Si27, Si12 and Ge23; Si12 is bonded to H148, Si11, Ge28 and Ge24; Si145 is bonded to H149, Cl147, Cl146 and Si11; H148 is bonded to Si12. It's the lower of the two in r²SCAN+rVV10, but in RPBE the product of the plain reaction energy lies lower.", "eV": {"r²SCAN+rVV10": -2.43, "HSE06-D3(BJ)": -2.56, "rev-vdW-DF2": -2.17, "RPBE": -1.5}, "agreement": "The slab's 3 methods with dispersion agree on the sign, and span 0.39 eV, or 16% of r²SCAN+rVV10's value. RPBE, without dispersion, has the same sign as r²SCAN+rVV10."}], "rate_constants": {"about": "log₁₀ of rates in s⁻¹ over one saddle at one site, by harmonic transition-state theory. Each takes its method's energies, and r²SCAN+rVV10's quantum vibrations of the atoms that the zero-point terms cover, with those under 50 cm⁻¹ raised to that. The spread is that of the methods with dispersion. It isn't the whole error, since tunnelling, other paths, anharmonic motion and the other atoms' entropy are left out. None is given where a barrier is too low for the theory, or from a molecule that the method binds by under 3kT. They haven't been checked against measurements, and aren't rates of growth or etching.", "tables": [{"of": "From the gas over the saddle. It's for a free site and an ideal gas at 1 Torr, and holds while adsorbed molecules mostly desorb again. None is given where they would mostly fill the site.", "rates": [{"celsius": 400, "log10_per_second": {"r²SCAN+rVV10": 2.4, "HSE06-D3(BJ)": 3.4, "rev-vdW-DF2": 1.6, "RPBE": -2.3}, "spread_in_decades": 1.8}, {"celsius": 600, "log10_per_second": {"r²SCAN+rVV10": 2.2, "HSE06-D3(BJ)": 3.0, "rev-vdW-DF2": 1.6, "RPBE": -1.4}, "spread_in_decades": 1.4}, {"celsius": 800, "log10_per_second": {"r²SCAN+rVV10": 2.1, "HSE06-D3(BJ)": 2.7, "rev-vdW-DF2": 1.6, "RPBE": -0.8}, "spread_in_decades": 1.1}, {"celsius": 1000, "log10_per_second": {"r²SCAN+rVV10": 2.1, "HSE06-D3(BJ)": 2.6, "rev-vdW-DF2": 1.7, "RPBE": -0.4}, "spread_in_decades": 0.9}]}, {"of": "From the adsorbed complex over the saddle. The molecule can desorb instead, so this doesn't rank gases by how readily they react.", "rates": [{"celsius": 400, "log10_per_second": {"r²SCAN+rVV10": 10.6, "HSE06-D3(BJ)": 10.7, "rev-vdW-DF2": 10.1, "RPBE": null}, "spread_in_decades": 0.6}, {"celsius": 600, "log10_per_second": {"r²SCAN+rVV10": 10.9, "HSE06-D3(BJ)": 10.9, "rev-vdW-DF2": 10.5, "RPBE": null}, "spread_in_decades": 0.4}, {"celsius": 800, "log10_per_second": {"r²SCAN+rVV10": 11.0, "HSE06-D3(BJ)": 11.1, "rev-vdW-DF2": 10.7, "RPBE": null}, "spread_in_decades": 0.4}, {"celsius": 1000, "log10_per_second": {"r²SCAN+rVV10": 11.2, "HSE06-D3(BJ)": 11.2, "rev-vdW-DF2": 10.9, "RPBE": null}, "spread_in_decades": 0.3}]}, {"of": "Backwards from the path's end over the saddle.", "rates": [{"celsius": 400, "log10_per_second": {"r²SCAN+rVV10": -2.8, "HSE06-D3(BJ)": -2.6, "rev-vdW-DF2": -1.6, "RPBE": -1.6}, "spread_in_decades": 1.2}, {"celsius": 600, "log10_per_second": {"r²SCAN+rVV10": 0.9, "HSE06-D3(BJ)": 1.0, "rev-vdW-DF2": 1.7, "RPBE": 1.7}, "spread_in_decades": 0.8}, {"celsius": 800, "log10_per_second": {"r²SCAN+rVV10": 3.1, "HSE06-D3(BJ)": 3.2, "rev-vdW-DF2": 3.8, "RPBE": 3.8}, "spread_in_decades": 0.7}, {"celsius": 1000, "log10_per_second": {"r²SCAN+rVV10": 4.7, "HSE06-D3(BJ)": 4.8, "rev-vdW-DF2": 5.3, "RPBE": 5.3}, "spread_in_decades": 0.6}]}]}, "notes": ["Some of this surface's bare mixed dimers have Si up, as a row's tilts were started alternating. ", "HSE06-D3(BJ)'s values are less sure, since the program warned of the surface before the step, the saddle, the path's end and the adsorbed complex (dispersion reference change)."], "states": {"about": "All of these are r²SCAN+rVV10's, unless a key names another method. An atom's number is its place in the cell, and a bonded neighbour is any atom within about 1.3 times the sum of the covalent radii, which at a saddle can be a mere contact. Energies count from the surface before the step, with any arriving gas far away. An imaginary wavenumber is from DFT's curvature along a direction that the optimiser's model gave, so its size is a lower limit. Stiff vibrations are the harmonic ones above 1300 cm⁻¹, of the atoms around the reacting bonds alone. Bader's charges are left out where their basins were doubtful, and on a slab with covalent bonds between like atoms, where their signs can mislead. Löwdin's are on another scale, and are too positive by the electrons that their orbitals miss, as their mean shows. A slab's gap and edges are those of the whole thin slab at its k-points, surface states and underside included, so they aren't the material's own. Those points omit Γ, so they can overstate even the slab's gap, and serve only to compare states. Where a molecule has no bound empty level, its LUMO is a state of its box. The dipole is the whole cell's, and is positive where its positive end is on top.", "in_order": [{"state": "the surface before the step", "is": "a minimum", "bonded_neighbours_Å": {"Si11": "Si12 2.33, Si27 2.39, Ge23 2.43", "Si12": "Si11 2.33, Ge24 2.37, Ge28 2.38"}, "loewdin_charges_e": {"Si11": -0.11, "Si12": 0.26, "mean of all atoms": 0.03}, "gap_eV": {"r²SCAN+rVV10": 0.61, "HSE06-D3(BJ)": 0.98}, "band_edges_from_the_vacuum_eV": {"r²SCAN+rVV10": {"highest_filled": -5.25, "lowest_empty": -4.64}, "HSE06-D3(BJ)": {"highest_filled": -5.38, "lowest_empty": -4.4}}, "dipole_e_Å": -0.26}, {"state": "the arriving gas", "is": "a molecule of SiH₂Cl₂", "lengths_Å": {"Si145–H148": 1.47}, "stiff_vibrations_per_cm": [2268, 2280], "bonded_neighbours_Å": {"Si145": "H148 1.47, H149 1.47, Cl146 2.04, Cl147 2.04", "H148": "Si145 1.47"}, "loewdin_charges_e": {"Si145": 0.97, "H148": -0.08, "mean of all atoms": 0.07}, "homo_lumo_gap_eV": {"r²SCAN+rVV10": 7.38, "HSE06-D3(BJ)": 8.03}}, {"state": "the adsorbed complex", "is": "a minimum off the path, the lowest that was found with the gas whole, which may lie at another site", "energy_eV": -0.4, "lengths_Å": {"Si145–H148": 1.47, "Cl147–Ge7": 2.81, "Si145–Ge7": 3.85}, "stiff_vibrations_per_cm": [2273, 2299], "bonded_neighbours_Å": {"Ge7": "Si8 2.45, Ge23 2.46, Ge19 2.46", "Si145": "H148 1.47, H149 1.47, Cl146 2.03, Cl147 2.08", "Cl147": "Si145 2.08", "H148": "Si145 1.47"}, "loewdin_charges_e": {"Ge7": 0.2, "Si145": 0.94, "Cl147": -0.16, "H148": -0.06, "mean of all atoms": 0.04}, "gap_eV": {"r²SCAN+rVV10": 0.63, "HSE06-D3(BJ)": 1.0}, "dipole_e_Å": -0.05}, {"state": "the path's start", "is": "a minimum", "energy_eV": -0.37, "lengths_Å": {"Si145–Si11": 3.71, "H148–Si12": 1.85, "Si145–H148": 1.53}}, {"state": "the saddle", "is": "a saddle", "energy_eV": -0.22, "lengths_Å": {"Si145–Si11": 2.86, "H148–Si12": 1.67, "Si145–H148": 1.61}, "angles_deg": {"H148–Si145–Si11": 81, "Si145–H148–Si12": 118}, "imaginary_wavenumber_per_cm": 84, "stiff_vibrations_per_cm": [1306, 1601, 2264], "bonded_neighbours_Å": {"Si11": "Si27 2.38, Si12 2.38, Si145 2.86, Ge23 2.42", "Si12": "H148 1.67, Si11 2.38, Si145 2.81, Ge28 2.40, Ge24 2.40", "Si145": "H149 1.47, H148 1.61, Cl146 2.04, Cl147 2.08, Si12 2.81, Si11 2.86", "H148": "Si145 1.61, Si12 1.67"}, "loewdin_charges_e": {"Si11": -0.15, "Si12": 0.26, "Si145": 0.94, "H148": -0.06, "mean of all atoms": 0.04}, "gap_eV": {"r²SCAN+rVV10": 0.65, "HSE06-D3(BJ)": 1.02}, "dipole_e_Å": -0.3}, {"state": "the path's end", "is": "a minimum", "energy_eV": -2.34, "lengths_Å": {"Si145–Si11": 2.32, "H148–Si12": 1.49, "Si145–H148": 3.82}, "stiff_vibrations_per_cm": [2162, 2213], "bonded_neighbours_Å": {"Si11": "Si145 2.32, Si27 2.36, Si12 2.40, Ge23 2.40", "Si12": "H148 1.49, Si11 2.40, Ge28 2.40, Ge24 2.40", "Si145": "H149 1.48, Cl146 2.05, Cl147 2.06, Si11 2.32", "H148": "Si12 1.49"}, "loewdin_charges_e": {"Si11": 0.02, "Si12": 0.2, "Si145": 0.81, "H148": -0.04, "mean of all atoms": 0.04}, "gap_eV": {"r²SCAN+rVV10": 0.65, "HSE06-D3(BJ)": 1.01}, "dipole_e_Å": -0.37}]}, "structures": {"about": "Positions in Å of the reacting groups and the atoms that hold them, with the vacuum along +z. The slab is periodic in its plane, so two bonded atoms may be printed a cell apart. The minima and saddles are r²SCAN+rVV10's.", "the path's start": "Si11 8.54 7.96 15.47; Si12 10.82 7.88 14.78; Ge23 7.97 6.06 14.06; Ge24 11.69 5.78 14.04; Si27 8.01 9.74 13.95; Ge28 11.67 9.91 13.87; Si145 11.36 8.37 17.84; Cl146 10.82 6.60 18.65; Cl147 13.09 9.06 18.63; H148 11.72 8.06 16.38; H149 10.29 9.37 17.92", "the saddle": "Si11 8.56 7.95 15.37; Si12 10.88 7.88 14.82; Ge23 7.97 6.01 14.04; Ge24 11.68 5.76 14.03; Si27 8.01 9.77 13.93; Ge28 11.68 9.93 13.88; Si145 10.38 8.17 17.57; Cl146 9.68 6.37 18.21; Cl147 11.99 8.54 18.83; H148 11.45 8.01 16.38; H149 9.59 9.40 17.71", "the path's end": "Si11 8.70 7.94 15.11; Si12 11.10 7.89 15.14; Ge23 7.96 5.95 13.99; Ge24 11.67 5.84 14.04; Si27 8.01 9.83 13.87; Ge28 11.67 9.88 13.92; Si145 7.79 8.08 17.24; Cl146 8.45 6.49 18.37; Cl147 8.40 9.85 18.10; H148 11.55 7.96 16.56; H149 6.31 8.07 17.29"}, "notes_on_the_results": {"doubts": ["The program warned of the lowest product in HSE06-D3(BJ) (dispersion reference change)."]}, "run_times": ["relaxations with the learned potential PET-MAD and D3(BJ) (144 atoms): 49 s on 8 vCPUs (AMD EPYC).", "r²SCAN+rVV10 relaxation in our DFT code, with the learned potential PET-MAD choosing the steps, 12 runs (144 to 149 atoms): 131 to 366 s each on 16 vCPUs (AMD EPYC, Intel Xeon).", "r²SCAN+rVV10 single point in our DFT code, with a search for lower electronic states, 15 runs (144 to 149 atoms): 269 to 579 s each on 16 vCPUs (AMD EPYC, AMD EPYC 9755, Intel Xeon).", "search for the step's paths with the learned potential PET-MAD and D3(BJ), 2 runs (149 to 163 atoms): 2,258 to 3,427 s each on 16 vCPUs (Intel Xeon).", "r²SCAN+rVV10 relaxation of a molecule in our DFT code, with the learned potential PET-MAD choosing the steps (5 atoms): 17 s on 8 vCPUs (AMD EPYC).", "r²SCAN+rVV10 single point of a molecule in our DFT code, with a search for lower electronic states (5 atoms): 21 s on 8 vCPUs (AMD EPYC).", "r²SCAN+rVV10 search for saddles and their ends in our DFT code, with the learned potential PET-MAD choosing the steps (149 atoms): 1,826 s on 16 vCPUs (AMD EPYC).", "search for the lowest product with the learned potential PET-MAD and D3(BJ) (149 atoms): 268 s on 16 vCPUs (Intel Xeon).", "rev-vdW-DF2 single point in our DFT code, with a search for lower electronic states, 2 runs (144 to 149 atoms): 147 to 309 s each on 16 vCPUs (AMD EPYC 9755, Intel Xeon).", "RPBE single point in our DFT code, with a search for lower electronic states, 2 runs (144 to 149 atoms): 142 to 232 s each on 16 vCPUs (AMD EPYC, AMD EPYC 9755).", "HSE06-D3(BJ) single point in our DFT code, with a search for lower electronic states (149 atoms): 34 s on one H100.", "rev-vdW-DF2 single point of a molecule in our DFT code, with a search for lower electronic states (5 atoms): 11 s on 8 vCPUs (AMD EPYC).", "RPBE single point of a molecule in our DFT code, with a search for lower electronic states (5 atoms): 7 s on 8 vCPUs (AMD EPYC).", "HSE06-D3(BJ) single point of a molecule in our DFT code, with a search for lower electronic states (5 atoms): 16 s on 8 vCPUs (AMD EPYC).", "HSE06-D3(BJ) single point in our DFT code, with a search for lower electronic states (144 atoms): 35 s on one H200.", "rev-vdW-DF2 single points on 3 structures in our DFT code, with a search for lower electronic states (149 atoms): 412 s on 16 vCPUs (AMD EPYC).", "RPBE single points on 3 structures in our DFT code, with a search for lower electronic states (149 atoms): 493 s on 16 vCPUs (Intel Xeon).", "HSE06-D3(BJ) single points on 3 structures in our DFT code, with a search for lower electronic states (149 atoms): 97 s on one H200.", "r²SCAN+rVV10 force constants by finite differences in our DFT code, 4 runs (144 to 149 atoms): 979 to 2,136 s each on 16 vCPUs (AMD EPYC).", "r²SCAN+rVV10 force constants by finite differences in our DFT code (5 atoms): 58 s on 8 vCPUs (AMD EPYC)."]}